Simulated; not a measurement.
{"formula": "C12H12BiI3N2", "space_group": "P-1", "property": "effective masses", "method": {"name": "r²SCAN+rVV10 without spin–orbit coupling or phonons, as the bare bands' conductivity masses, averaged over each edge's carriers at 300 K", "program": "The DFT code and BoltzTraP2 26.3.1", "known_error": "Without spin–orbit coupling, masses in compounds of Tl, Pb, Bi, Po or At can be far off, and in our tests on two lead chalcogenides were about four times the measured ones or more."}, "notes": ["A carrier's mass is the harmonic mean over directions.", "The distance to the next band is the least at one k-point, among the states within 0.1 eV of the edge.", "Spin–orbit coupling on its heavy atoms can change the masses markedly.", "Coordinates of k are in the reciprocal axes of the conventional cell.", "The remaining notes are on the crystal's structure and ground state.", "Without spin–orbit coupling, the gap in r²SCAN+rVV10 of a compound of Pb, Bi or Po can be far wider than the real one, as it is in PbTe and Bi₂Te₃.", "With spin–orbit coupling a gap in r²SCAN+rVV10 is usually too narrow, so it needn't be nearer the real one than the gap without."], "caution": "The crystal's structure or ground state is in some doubt; see the notes after the results.", "structure": {"cell": {"a": 9.194, "b": 9.843, "c": 10.822, "alpha": 67.88, "beta": 71.73, "gamma": 83.58}, "sites": [["N", "2i", 0.1224, 0.142, 0.1962], ["N", "2i", 0.2683, 0.2307, 0.7271], ["H", "2i", 0.0062, 0.6812, 0.8864], ["H", "2i", 0.1146, 0.4013, 0.6969], ["H", "2i", 0.1709, 0.5054, 0.0928], ["H", "2i", 0.2626, 0.9789, 0.2807], ["H", "2i", 0.2952, 0.5885, 0.6666], ["H", "2i", 0.2907, 0.4943, 0.3553], ["H", "2i", 0.3671, 0.7502, 0.2788], ["H", "2i", 0.4233, 0.5581, 0.0999], ["H", "2i", 0.4368, 0.0747, 0.7519], ["H", "2i", 0.4221, 0.3502, 0.3933], ["H", "2i", 0.4467, 0.5871, 0.8604], ["H", "2i", 0.4511, 0.1507, 0.2663], ["C", "2i", 0.0975, 0.2865, 0.145], ["C", "2i", 0.1965, 0.3895, 0.1336], ["C", "2i", 0.23, 0.3717, 0.7035], ["C", "2i", 0.248, 0.0966, 0.2374], ["C", "2i", 0.3272, 0.3432, 0.1774], ["C", "2i", 0.3317, 0.4756, 0.686], ["C", "2i", 0.3522, 0.1928, 0.2294], ["C", "2i", 0.4105, 0.1896, 0.7332], ["C", "2i", 0.4081, 0.459, 0.3187], ["C", "2i", 0.4353, 0.4487, 0.174], ["C", "2i", 0.4802, 0.4341, 0.6925], ["C", "2i", 0.4814, 0.7128, 0.2835], ["Bi", "2i", 0.0714, 0.0459, 0.7656], ["I", "2i", 0.0173, 0.7321, 0.4686], ["I", "2i", 0.1935, 0.8338, 0.0251], ["I", "2i", 0.3007, 0.9038, 0.599]], "relaxed_in": "r²SCAN+rVV10", "starting_structure": "a measured one from the Crystallography Open Database"}, "values": {"electron_mass_mₑ": 1.5, "electron_masses_by_direction_mₑ": {"at 9° from [110]": 0.95, "at 17° from [1−10]": 1.5, "at 13° from the normal to the ab plane": 4.9}, "electron_density_of_states_mass_mₑ": 1.7, "effective_density_of_conduction_states_at_300_K_per_cm3": 5.4e+19, "conduction_bottom_at": "zone-boundary point k = (0.5, −0.5, 0)", "distance_to_the_next_conduction_band_eV": 0.07, "hole_mass_mₑ": 2.8, "hole_masses_by_direction_mₑ": {"at 11° from a": 1.3, "at 20° from [10−1]": 4.4, "at 7° from the normal to the ac plane": 19}, "hole_density_of_states_mass_mₑ": 3.5, "effective_density_of_valence_states_at_300_K_per_cm3": 1.7e+20, "valence_top_at": "zone-boundary point k = (0.5, −0.5, 0)", "distance_to_the_next_valence_band_eV": 0.08}, "ground_state": {"method": "r²SCAN+rVV10", "program": "dft", "energy_above_hull_meV_per_atom": 170, "magnetic_order": "none"}, "notes_on_the_results": {"notes": ["The remaining notes are on the crystal's structure and ground state.", "The ground state's band edges weren't searched for again with spin–orbit coupling, so its gap with that may be too wide."]}, "run_times": {"this_property": ["r²SCAN+rVV10 single point with band energies, 5 runs (60 atoms, 12 k-points): from 28 s (bands at 42 k-points) to 1.8 min (bands at 320 k-points) on 16 vCPUs (AMD EPYC), summing to 6.9 min.", "BoltzTraP2, band interpolation and Boltzmann transport (60 atoms, 9 bands, 549 irreducible k-points): 7 s on 4 vCPUs (AMD EPYC).", "Together these used 1.9 vCPU-hours."]}}